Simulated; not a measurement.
{"formula": "La2CrPdAs2O2", "space_group": "P-4m2", "property": "orbital make-up of the electronic states", "method": {"name": "r²SCAN, with Löwdin's projections of the states", "program": "our DFT code", "known_error": "In our tests on 61 crystals, our DFT code and VASP agreed within 0.05 eV on a centre and 1 point on a share nine times in ten, but another choice of orbitals often changes a share by 10 to 60% of itself, and typically moves a centre by 0.1 eV, or by 0.3 for an early metal's d and 0.7 for a metal's p."}, "notes": ["Our DFT code projects the states on free atoms' orbitals, made orthogonal by Löwdin's method, and our own script averages over energy, so counts and shares are approximate.", "A shell's centre is the mean energy of the middle 80% of its filled states, over all its element's atoms, and its marks are the means around their 10% and 90% points. Its count includes its share of the bonds, so a formally empty shell has one too.", "What a shell has below the lowest energy that is counted, as in the 2s bands of N, O and F, is left out, so its count can be short.", "Energies are from the Fermi level, and states are counted down to −12 eV, or −17 for As 4s. A shell may have gaps between its marks, so its centre is a mean and needn't be a level. Weight in a distant band can pull a mark far out, and the centre too.", "Densities of states are of both spins, and are converged to about 5%, except beside narrow peaks and in dips. Those at the Fermi level are averaged over about 0.1 eV, so beside a steep edge they take in its tail.", "The rest of the states lies in shells that aren't named, such as most elements' outer s, or in no orbital, as between the atoms. Most metals' empty p shells aren't projected on, so their neighbours' counts and shares take in part of that weight.", "The d shell of La is wide enough to take in part of the neighbours' states, so its weight in the filled states and at the Fermi level can be too high.", "The f shell of La is empty in the free atom, so its count is mixed in from other states, and its weight in the filled states and at the Fermi level depends much on the projection.", "The remaining notes are on the crystal's structure and ground state.", "r²SCAN can give a metal moments that are too large, or that the real one lacks, and can choose the wrong order."], "structure": {"cell": {"a": 4.11, "c": 8.869}, "sites": [["La", "2g", 0, 0.5, 0.364], ["Cr", "1a", 0, 0, 0], ["Pd", "1b", 0.5, 0.5, 0], ["As", "2g", 0, 0.5, 0.8384], ["O", "1c", 0.5, 0.5, 0.5], ["O", "1d", 0, 0, 0.5]], "relaxed_in": "r²SCAN", "starting_structure": "a calculated one from the Open Quantum Materials Database"}, "values": {"filled_shells": {"La 5d": {"electrons_per_atom": 1.4, "centre_eV": -4.27, "lower_mark_eV": -6.4, "upper_mark_eV": -1.9}, "La 4f": {"electrons_per_atom": 0.2, "centre_eV": -3.37, "lower_mark_eV": -4.7, "upper_mark_eV": -1.0}, "Cr 3d": {"electrons_per_atom": 5.0, "centre_eV": -2.2, "lower_mark_eV": -4.5, "upper_mark_eV": -0.8}, "Pd 4d": {"electrons_per_atom": 9.2, "centre_eV": -3.65, "lower_mark_eV": -5.1, "upper_mark_eV": -1.5}, "As 4s": {"electrons_per_atom": 1.6, "centre_eV": -11.42, "lower_mark_eV": -12.0, "upper_mark_eV": -7.4}, "As 4p": {"electrons_per_atom": 3.8, "centre_eV": -3.33, "lower_mark_eV": -5.2, "upper_mark_eV": -0.9}, "O 2p": {"electrons_per_atom": 4.7, "centre_eV": -4.08, "lower_mark_eV": -4.9, "upper_mark_eV": -3.1}}, "states_at_the_fermi_level_per_eV_per_atom": 0.38, "mean_states_per_eV_per_atom_in_ranges_from_the_fermi_level": {"−1.5 to 0 eV": 0.32, "−0.3 to 0 eV": 0.28, "0 to 0.3 eV": 0.32, "0 to 1.5 eV": 0.33}, "shares_at_the_fermi_level_percent": {"Cr 3d": 37, "As 4p": 28, "Pd 4d": 19, "La 5d": 6, "La 4f": 2, "O 2p": 2, "the rest": 5}, "states_at_the_fermi_level_per_eV_per_atom_of_its_element": {"La 5d": 0.092, "La 4f": 0.03, "Cr 3d": 1.12, "Pd 4d": 0.58, "As 4s": 0.003, "As 4p": 0.43, "O 2p": 0.024}}, "ground_state": {"method": "r²SCAN", "program": "our DFT code", "energy_above_hull_meV_per_atom": 0, "magnetic_order": "antiferromagnetic"}, "notes_on_the_results": {"notes": ["Within 1.5 eV of the Fermi level the density of states, per eV and atom and averaged over about 0.1 eV, is highest (0.66) at the lower end of that range. Within 1.5 eV of the Fermi level it is lowest (0.18) at +0.95 eV."]}, "run_times": {"this_property": ["Our DFT code, r²SCAN single point with density of states (16 atoms, 243 k-points, 1,024-point k-mesh for the density of states, spin-polarised): 2.1 min on 16 vCPUs (AMD EPYC)."]}}